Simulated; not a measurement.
{"step": "Hf(HBr)NBr2* → HfNBr2* + HBr*", "face": "HfN(100)", "about": "Part of a network of reactions for the thermal atomic layer deposition of HfN on itself. The slab was cut from the crystal at rev-vdW-DF2's lattice (a = 4.529 Å), and is 6.9 Å thick, with its lowest 50% of atoms held and Hf and N outermost. In rev-vdW-DF2 it had the lowest surface energy of 6 endings with the film's own formula, of 6 low-index faces that aren't polar, each in its smallest cell. In rev-vdW-DF2's tests of this slab with Cl, CO and an adatom, a finer k-mesh than the energies' moved an energy of adsorption by up to 0.02 eV (1.1%), a wider cell (where the site was the same) by 0.01 eV (0.6%), and more held layers by 0.07 eV (3.0%), where the percentages are of those energies' mean size. Its low work function can bring the program's warning of density in the vacuum, but 7.5 Å more vacuum moved the energies of NH₃, NH₂ and Br by at most 0.001 eV (0.1% of their binding). Vibrations are taken on a rigid slab, so by the reduced mass the stretch of a bond to one of its N, other than H's, can be a quarter or more too low.", "method": "Plane-wave PAW DFT in our DFT code. rev-vdW-DF2 made the structures and vibrations, from starts that learned potentials proposed, and r²SCAN+rVV10, optB88-vdW and RPBE are single points on those structures. optB88-vdW is close kin to rev-vdW-DF2, so their agreement shows little, and RPBE has no dispersion, so it binds large fragments too weakly. A star marks what is adsorbed. Each fragment is alone in its cell on a clean face, where a film that grows is crowded and rough. Energies are electronic, with no zero-point energy unless they say so. The slab is Hf40N40, with its lowest 40 atoms held, in a cell of 1.03 nm² by 25 Å, with a dipole correction. Its k-mesh is 2×2 shifted for structures and 3×3 for energies, which are extrapolated from a Gaussian smearing of 0.2 eV. Each energy had a search for lower electronic states. rev-vdW-DF2's also tested for a magnet, and the other methods have spin only where it found one. Wavenumbers are with the slab held still, so by the reduced mass the stretch of a bond to one of its atoms is too low, by up to about half where that atom is much the lighter. Reactants and products are each at their lowest found, and apart, from runs that aren't among those timed here. Atoms count as bonded within 1.22 times the sum of their covalent radii plus 0.1 Å, and hollows of different stacking aren't told apart.", "search": "The learned potential PET-MAD began 18 scans and 40 guesses with the bonds half made, and refined the lowest, which it also tried at 24 other places. Another learned potential climbed from 32 copies of the lowest tops. DFT tried 2 of the lowest paths, and a lower one may exist. Moves between sites and conformers are taken to be faster than the step. One calculator jumped between all these structures, which is the likely cause of any warning on its trajectory's energy.", "known_errors": ["Against 15 barriers of small molecules on Ru, Rh, Ir and NiAl, derived from measurements (three are those of functionals that match molecular beams, one of them RPBE), the mean absolute error was 0.41 eV (46% of the mean size) in rev-vdW-DF2, 0.50 (55%) in r²SCAN+rVV10, 0.35 (39%) in optB88-vdW and 0.16 (18%) in RPBE. On average rev-vdW-DF2 put the 7 from the gas 0.56 eV (77%) too low, the 5 splittings on the surface 0.29 eV (31%) too low and the 3 recombinations 0.28 eV (22%) too high. In rev-vdW-DF2, 29 differences between them of over 0.2 eV (0.87 on average) were 58% off, and 86% had the right sign. So rev-vdW-DF2 missed our pass mark (0.2 eV and 25%, with differences under 50% off and 85% right in sign). RPBE met it. Trends between faces are barely tested. No measured case had a halogen, a precursor or a large ligand, or was on Mo or a silicide.", "In all 26 whole reactions that were checked against tabulated enthalpies (of metal halides, carbonyls and RuO₄), all four methods put the way from the gaseous precursor to the film too far uphill, by a mean 1.6 to 1.9 eV a molecule (47% to 57% of the mean size). Their spread doesn't show this error, and how it's shared among the steps is unknown.", "A random 162 steps were searched again on PET-MAD alone, about three times as hard and from another seed. In rev-vdW-DF2 its top was over 0.1 eV lower (about 14% of a typical barrier) in 24, and that much higher in 11. Only 10 of the lower ones were converged saddles that lead to the products, and those were at most 0.5 eV lower.", "As a test of the program alone, VASP made r²SCAN+rVV10 single points on the same structures for 1099 steps of smaller fragments without spin. Its barriers differed from our DFT code's by a mean 0.004 eV (0.6% of their mean size), and by at most 0.03."], "outcome": "The top is a saddle that was converged on DFT's forces, with a negative curvature along its mode. DFT relaxations from its two sides gave the structures before and after it. Those could stop at 0.05 eV/Å, so either may be a shelf and no true minimum.", "top_above_the_reactants_eV": {"rev-vdW-DF2": 0.05, "r²SCAN+rVV10": 0.07, "optB88-vdW": 0.03, "RPBE": 0.01, "range": "0.06 eV, of values near zero (0.04 eV without RPBE)"}, "rates": {"about": "By transition-state theory, at kT/h over the highest in free energy of the top and the two sides, with no tunnelling, diffusion or count of equivalent paths. Where two fragments meet, a constant is per site, and is to be multiplied by both coverages. The adsorbate's atoms vibrate harmonically on a rigid slab, with imaginary modes and those under 50 cm⁻¹ raised to that, which understates the entropy of what is loosely bound.", "°C": [200, 300, 400], "forward": {"rev-vdW-DF2_zero_point_change_to_the_top_eV": 0.01, "rev-vdW-DF2_prefactor_over_the_top_at_300_°C_per_s": "2.0e+12", "log10_rate_constant_per_s": {"rev-vdW-DF2": [11.7, 11.8, 11.9], "r²SCAN+rVV10": [11.4, 11.6, 11.7], "optB88-vdW": [11.9, 11.9, 12.0], "RPBE": [12.1, 12.1, 12.2], "range": [0.7, 0.5, 0.5], "range_without_RPBE": [0.5, 0.3, 0.3]}}}, "in_rev-vdW-DF2": {"apart": {"Hf(HBr)NBr2*": "Hf to 4 Hf and 1 N; Br to 1 Hf (×3); N to 1 Hf", "HfNBr2*": "Hf to 4 Hf and 1 N; Br to 1 Hf (×2); N to 1 Hf"}, "along_the_path": {"before": {"eV_against_the_top_on_the_structures_mesh": -0.04, "parting_Hf1–Br2_Å": 3.23, "bonded": "Hf to 4 Hf and 1 N; Br to 1 Hf (×3); N to 1 Hf"}, "top": {"eV_against_the_top_on_the_structures_mesh": 0.0, "parting_Hf1–Br2_Å": 3.91, "bonded": "Hf to 4 Hf and 1 N; Br to 2 Hf; Br to 1 Hf (×2); N to 1 Hf"}, "after": {"eV_against_the_top_on_the_structures_mesh": -0.21, "parting_Hf1–Br2_Å": 4.81, "bonded": "Hf to 4 Hf and 1 N; Br to 1 Hf (×3); N to 1 Hf"}}, "at_the_top": {"bonds_to_the_slab_Å": {"Hf1–N(s)": [2.13], "Hf1–Hf(s)": [2.99, 3.27, 3.27, 3.45], "Br2–Hf(s)": [3.33, 3.33], "Br4–Hf(s)": [2.91], "Br5–Hf(s)": [2.86], "N6–Hf(s)": [2.02]}, "own_bonds_Å": {"Br2–H3": 1.5, "Hf1–Br4": 2.69, "Hf1–Br5": 2.63, "Hf1–N6": 1.86}, "bader_charge_e": -0.94, "bader_charges_e": {"Hf1": 1.81, "Br2": -0.29, "H3": 0.2, "Br4": -0.63, "Br5": -0.67, "N6": -1.37}, "work_function_eV": {"clean": 2.87, "with_it": 3.46}, "d_band_centre_of_the_bonded_atoms_when_clean_eV": 1.44, "largest_move_of_a_slab_atom_Å": 0.31, "wavenumbers_cm-1": "28i 46 50 57 62 87 93 102 110 145 183 198 242 477 493 578 779 1836", "structure_Å": "Hf1 0.00 0.00 2.22; Br2 -0.68 -3.80 2.83; H3 0.63 -3.08 2.92; Br4 2.12 -1.53 2.83; Br5 -2.47 0.71 2.79; N6 0.84 1.65 2.15; Hf(s) 1.99 -1.24 -0.07; Hf(s) -1.13 -2.29 -0.11; Hf(s) 0.96 1.94 0.15; Hf(s) -2.20 0.84 -0.06; N(s) -0.09 -0.18 0.09; Hf(s) -0.10 -5.22 -0.13"}}, "notes": ["HBr* has no energy, as it relaxed to Br* + H*."], "doubts": ["Some of these results are doubtful; see the notes after them."], "notes_on_the_results": {"doubts": ["No minimum was found for HBr on this face, so the barrier leaves out the products. With HBr as a gas they lie 0.54 eV above the reactants in rev-vdW-DF2, and 0.49 eV above this top, so freeing it takes at least that much more."]}, "run_times": ["a search for a fragment's poses with the learned potential PET-MAD (86 atoms): 748 s on 16 vCPUs (Intel Xeon).", "a search for a step's saddles with the learned potential PET-MAD (86 atoms): 1,812 s on 16 vCPUs (AMD EPYC).", "rev-vdW-DF2 search for a saddle and its ends in our DFT code, with the learned potential PET-MAD choosing the steps (86 atoms): 1,192 s on 16 vCPUs (Intel Xeon).", "rev-vdW-DF2 relaxation of a slab in our DFT code (80 atoms): 41 s on 16 vCPUs (AMD EPYC).", "rev-vdW-DF2 single point on a slab in our DFT code, with a search for lower electronic states, 3 runs (80 to 86 atoms): 50 to 641 s each on 16 vCPUs (AMD EPYC, Intel Xeon).", "r²SCAN+rVV10 single point on a slab in our DFT code, with a search for lower electronic states, 2 runs (80 to 86 atoms): 185 to 230 s each on 16 vCPUs (AMD EPYC).", "optB88-vdW single point on a slab in our DFT code, with a search for lower electronic states, 2 runs (80 to 86 atoms): 68 to 95 s each on 16 vCPUs (AMD EPYC).", "RPBE single point on a slab in our DFT code, with a search for lower electronic states, 2 runs (80 to 86 atoms): 60 to 67 s each on 16 vCPUs (AMD EPYC, Intel Xeon).", "searches for saddles and their ends with a learned potential, and not DFT (86 atoms): 37 s on one shared H100.", "rev-vdW-DF2 force constants of an adsorbate by finite differences in our DFT code (86 atoms): 2,309 s on 16 vCPUs (Intel Xeon)."]}